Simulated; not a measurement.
{"property": "binding energies and charge levels of a defect pair", "host": "zinc-blende ZnSe", "formula": "ZnSe", "space_group": "F-43m", "defect": "Cl on a site of Se next to a vacancy of Se", "symbol": "Cl_Se–v_Se", "method": "The defects' values and the gaps are calculated by DFT, and not measured. The main ones are the hybrid HSE06's, with r²SCAN's beside them where those were obtained. The program is the DFT code, a plane-wave PAW code, at 420 eV, with one mean-value k-point in each supercell. In every functional the cell is held at r²SCAN's lattice, and the host's sites and the distances between them are r²SCAN's. At each charge r²SCAN relaxed many starts in the small cell (sites, bonds made or broken, spins and random moves), and the best of those in the main cell. HSE06 then relaxed the best few at the charges that might be stable, with further starts where a carrier might settle on one atom. Charged cells have Kumagai and Oba's correction (Phys. Rev. B 89, 195205), by our own code, with the static permittivity. Band edges are the perfect crystal's in the same functional, a hybrid's from a coarse mesh plus r²SCAN's change to a fine one, and they aren't shifted to the measured gap. As a check of the size, r²SCAN's lowest structures were relaxed again in the large cell. There is no spin–orbit coupling, dispersion term or vibrational energy. Each run's spin is collinear and fixed. Open shells with no net spin were tried only on dangling bonds in a covalent crystal, or where some moments had turned over by themselves. Holes on separate anions were mostly tried only with parallel spins, so their net spin is undecided.", "known_error": "Against 60 measured levels of pairs, most of them in Si and none a deep one in an oxide, this method's HSE06 missed by 0.09 eV on average and by at most 0.42, so close levels or spins may be in the wrong order, and 14 of the 60 came out metastable or at or beyond a band's edge. Against 18 measured binding energies HSE06 missed by 0.21 eV on average and by at most 0.74, nearly always binding too strongly. Other functionals' values weren't checked against measurements. Levels in wide-gap oxides and nitrides are probably less sure, since they move with the share of exact exchange. The large cell moved about 95% of r²SCAN's levels and bindings by 0.09 eV or less, though it tends to move a layered host's further. Searching 61 defects again, with three times the random moves, found a lower state in HSE06 for 5 of them, by 0.2 to 0.5 eV, and at 7 of 183 stable charges.", "definitions": "The two parts are nearest neighbours of their kinds of site, and an interstitial lies beside its partner or on an atom beside it. A binding energy is the separate parts' energy less the pair's, so it's positive where they attract. At a fixed charge the parts share it in the cheapest way that their counted states allow, which may leave a hole (h⁺) or an electron (e⁻) to the crystal. At a given Fermi level each has its own stable charge, and electrons come and go at that level. A neutral defect is the lowest of its neutral state and its charged ones with their carriers given to the crystal, at the band's edge or self-trapped. Each charge has the lowest sites, shape and spin that were found for it, so a level may join states on unlike sites. Levels are thermodynamic. Stable charges, structures and unlabelled values are HSE06's. A level at or just beyond an edge is of a localised state, and may lie inside the real gap, above all where HSE06's is too narrow. Another functional's values are for the same charges, from its own valence band, and may lie outside its own gap. They're left out where no such state was obtained in it, or its lowest isn't counted. A state isn't counted if a carrier has over 30% of its weight spread on the far half of the atoms, so shallow, hydrogen-like levels are missing, and such a donor or acceptor shows as charged across the gap. Nor is one in which the host breaks down at an extreme charge, by joining its anions with more holes than the parts bring or by further atoms leaving their sites, though most that have a milder charge's shape do count, as do most pairs with v_O at +2. Such states weren't searched in full. A state's energy is its cell's less the perfect cell's, with its electrons exchanged at the valence band's top and no reservoir for its atoms. Its nearest atoms are in Å from its middle. An atom's moment is the spin in its share of the cell, which can be a neighbour's dangling bond's. A small v is a vacancy.", "notes_with_values_in_HSE06_unless_they_name_another_method": ["Some of these results are doubtful; see the notes after them."], "band_gap_eV": {"HSE06": 2.42, "r2SCAN": 1.87}, "binding_energies": {"at_fixed_charge": [{"reaction": "Cl_Se(+1) + v_Se(+2) → Cl_Se–v_Se(+3)", "binding_eV": {"HSE06": -0.72, "r2SCAN": -0.7, "r2SCAN_in_the_large_cell": -0.7}}, {"reaction": "Cl_Se(+1) + v_Se(0) → Cl_Se–v_Se(+1)", "binding_eV": {"HSE06": 0.27, "r2SCAN": 0.33, "r2SCAN_in_the_large_cell": 0.32}}, {"reaction": "Cl_Se(+1) + v_Se(0) + 2 e⁻ → Cl_Se–v_Se(-1)", "binding_eV": {"HSE06": 1.06}}], "by_fermi_level_in_HSE06": [{"fermi_level": "the valence band's top", "reaction": "Cl_Se(+1) + v_Se(+2) → Cl_Se–v_Se(+3)", "binding_eV": {"HSE06": -0.72}}, {"fermi_level": "mid-gap", "reaction": "Cl_Se(+1) + v_Se(+2) + 2 e⁻ → Cl_Se–v_Se(+1)", "binding_eV": {"HSE06": -0.12}}, {"fermi_level": "the conduction band's bottom", "reaction": "Cl_Se(+1) + v_Se(0) + 2 e⁻ → Cl_Se–v_Se(-1)", "binding_eV": {"HSE06": 1.06}}], "between_neutral_defects_in_HSE06": {"binding_eV": {"HSE06": 0.63}, "with_their_carriers_in_the_crystal": ["Cl_Se(+1)"]}}, "stable_charges_in_HSE06": [3, 1, -1], "charge_transition_levels": [{"transition": "(+3/+1)", "above_valence_band_eV": {"HSE06": 0.91, "r2SCAN": 0.53, "r2SCAN_in_the_large_cell": 0.53}, "below_conduction_band_in_HSE06_eV": 1.5}, {"transition": "(+1/-1)", "above_valence_band_eV": {"HSE06": 2.02, "r2SCAN": 1.58, "r2SCAN_in_the_large_cell": 1.58}, "below_conduction_band_in_HSE06_eV": 0.39}], "levels_of_metastable_charges_between": [{"transition": "(+3/+2)", "above_valence_band_eV": {"HSE06": 1.35, "r2SCAN": 0.96}, "below_conduction_band_in_HSE06_eV": 1.06}, {"transition": "(+2/+1)", "above_valence_band_eV": {"HSE06": 0.47, "r2SCAN": 0.11}, "below_conduction_band_in_HSE06_eV": 1.94}, {"transition": "(+1/0)", "above_valence_band_eV": {"HSE06": 2.05, "r2SCAN": 1.62, "r2SCAN_in_the_large_cell": 1.62}, "below_conduction_band_in_HSE06_eV": 0.36}, {"transition": "(0/-1)", "above_valence_band_eV": {"HSE06": 1.99, "r2SCAN": 1.53, "r2SCAN_in_the_large_cell": 1.54}, "below_conduction_band_in_HSE06_eV": 0.42}], "parts_alone": {"Cl_Se": {"stable_charges_in_HSE06": [1], "charge_transition_levels": []}, "v_Se": {"stable_charges_in_HSE06": [2, 0], "charge_transition_levels": [{"transition": "(+2/0)", "above_valence_band_eV": {"HSE06": 1.41, "r2SCAN": 1.05, "r2SCAN_in_the_large_cell": 1.04}, "below_conduction_band_in_HSE06_eV": 1.01}], "levels_of_metastable_charges_between": [{"transition": "(+2/+1)", "above_valence_band_eV": {"HSE06": 1.88, "r2SCAN": 1.5, "r2SCAN_in_the_large_cell": 1.51}, "below_conduction_band_in_HSE06_eV": 0.53}, {"transition": "(+1/0)", "above_valence_band_eV": {"HSE06": 0.93, "r2SCAN": 0.59, "r2SCAN_in_the_large_cell": 0.58}, "below_conduction_band_in_HSE06_eV": 1.49}], "levels_at_or_just_beyond_an_edge_in_HSE06": [{"transition": "(0/-2)", "above_valence_band_eV": {"HSE06": 2.42, "r2SCAN": 1.94, "r2SCAN_in_the_large_cell": 1.94}, "below_conduction_band_in_HSE06_eV": 0.0}]}}, "states": [{"method": "HSE06", "charge": 3, "stable_for_fermi_levels_eV": [0.0, 0.91], "net_spin_μB": 0, "structure": "One Cl lies on a 4-fold site of Se, with 4 Zn at 2.33 to 2.82 Å. A 4-fold site of Se is empty, 3.97 Å from the Cl.", "energy_eV": {"HSE06": 9861.295}, "of_which_Kumagai_Oba_correction_eV": 0.823, "nearest_atoms": ["Cl 0.01 -1.40 1.40", "Zn 1.83 -0.37 0.37", "Zn -1.55 -3.02 -0.12", "Zn -1.55 0.13 3.03", "Zn 1.60 -3.05 3.05", "Zn -1.76 3.19 0.35", "Zn -1.76 -0.35 -3.19", "Zn 1.75 3.17 -3.17"]}, {"method": "HSE06", "charge": 2, "stable_for_fermi_levels_eV": null, "net_spin_μB": 1, "structure": "One Cl lies on a 4-fold site of Se, with 4 Zn at 2.52 to 2.95 Å. A 4-fold site of Se is empty, 4.08 Å from the Cl. Its largest moments, in μB, are 0.54 on Zn.", "energy_eV": {"HSE06": 9862.646}, "of_which_Kumagai_Oba_correction_eV": 0.305}, {"method": "HSE06", "charge": 1, "stable_for_fermi_levels_eV": [0.91, 2.02], "net_spin_μB": 0, "structure": "One Zn lies between the sites, with 2 Se at 2.58 to 2.69 Å, 1 Zn at 2.61 Å and 1 Cl at 3.26 Å. One Cl lies on a 4-fold site of Se, with 3 Zn at 2.48 to 2.53 Å. A 4-fold site of Se is empty, 1.50 Å from the Zn and 4.14 Å from the Cl. A 4-fold site of Zn is empty, 1.03 Å from the Zn and 2.62 Å from the Cl. The two empty sites are 2.45 Å apart. Those two atoms are 3.26 Å apart.", "energy_eV": {"HSE06": 9863.117}, "of_which_Kumagai_Oba_correction_eV": 0.035, "nearest_atoms": ["Zn 0.43 0.63 -0.40", "Cl -0.68 -1.69 1.61", "Zn -1.56 2.29 -0.10", "Se 2.02 -1.38 -1.22", "Se 2.15 1.21 1.44", "Zn -2.04 -3.11 0.09", "Zn 0.87 -3.09 3.01", "Zn -2.09 -0.13 3.02", "Zn -2.19 -0.39 -2.93", "Zn 1.04 2.88 -2.92"], "next_state_found": {"method": "HSE06", "higher_by_eV": {"HSE06": 0.04}, "net_spin_μB": 0, "structure": "One Cl lies on a 4-fold site of Se, with 4 Zn at 2.51 to 3.16 Å. A 4-fold site of Se is empty, 4.13 Å from the Cl. Of the host's other atoms, these have drawn together: Zn–Zn from 4.01 to 2.86 Å."}}, {"method": "HSE06", "charge": 0, "stable_for_fermi_levels_eV": null, "net_spin_μB": 1, "structure": "One Zn lies between the sites, with 3 Zn at 2.61 to 2.95 Å and 2 Se at 2.63 Å. One Cl lies on a 4-fold site of Se, with 3 Zn at 2.48 to 2.50 Å. A 4-fold site of Se is empty, 1.44 Å from the Zn and 4.17 Å from the Cl. A 4-fold site of Zn is empty, 1.31 Å from the Zn and 2.65 Å from the Cl. The two empty sites are 2.45 Å apart. Those two atoms are 3.72 Å apart. Of the host's other atoms, these have drawn together: Zn–Zn from 4.01 to 2.86 Å. Its largest moments, in μB, are 0.19 on Zn, 0.19 on Zn, 0.12 on Zn and 0.12 on Zn.", "energy_eV": {"HSE06": 9865.169}, "of_which_Kumagai_Oba_correction_eV": 0}, {"method": "HSE06", "charge": -1, "stable_for_fermi_levels_eV": [2.02, 2.42], "net_spin_μB": 0, "structure": "One Zn lies between the sites, with 1 Zn at 2.40 Å and 2 Se at 2.60 Å. One Cl lies on a 4-fold site of Se, with 3 Zn at 2.47 to 2.51 Å. A 4-fold site of Se is empty, 1.70 Å from the Zn and 4.17 Å from the Cl. A 4-fold site of Zn is empty, 1.34 Å from the Zn and 2.66 Å from the Cl. The two empty sites are 2.45 Å apart. Those two atoms are 3.89 Å apart. Of the host's other atoms, these have drawn together: Zn–Zn from 4.01 to 2.48 Å.", "energy_eV": {"HSE06": 9867.163}, "of_which_Kumagai_Oba_correction_eV": 0.199, "nearest_atoms": ["Zn 0.74 0.74 -0.85", "Cl -1.74 -1.74 0.84", "Zn 2.06 0.31 2.08", "Zn 0.31 2.06 2.08", "Zn 2.44 2.44 -0.84", "Se 1.18 -1.52 -2.05", "Se -1.52 1.18 -2.05", "Zn -3.10 -3.10 -0.71", "Zn -3.11 -0.17 2.23", "Zn -0.17 -3.11 2.23", "Zn -0.22 2.65 -3.52", "Zn 2.65 -0.22 -3.52"], "next_state_found": {"method": "HSE06", "higher_by_eV": {"HSE06": 0.12}, "net_spin_μB": 0, "structure": "One Zn lies between the sites, with 2 Zn at 2.47 to 3.00 Å and 3 Se at 2.54 to 3.15 Å. One Zn lies between the sites, with 3 Zn at 2.46 to 3.08 Å and 2 Se at 2.64 to 2.94 Å. One Cl lies on a 4-fold site of Se, with 3 Zn at 2.46 to 2.56 Å. A 4-fold site of Se is empty, 1.82 Å from the Zn, 1.44 Å from the Zn and 4.22 Å from the Cl. A 4-fold site of Zn is empty, 1.06 Å from the Zn, 3.45 Å from the Zn and 4.85 Å from the Cl. A 4-fold site of Zn is empty, 3.66 Å from the Zn, 1.15 Å from the Zn and 2.71 Å from the Cl."}}], "search": {"charges_tried": [-3, -2, -1, 0, 1, 2, 3, 4, 5], "r2SCAN_relaxations_in_the_small_cell": 360, "r2SCAN_relaxations_in_the_main_cell": 49, "HSE06_relaxations": 14}, "host_crystal": {"lattice": "relaxed in r²SCAN", "primitive_cell_Å": ["2.8330 -2.8330 0.0000", "-2.8330 0.0000 -2.8330", "2.8330 2.8330 0.0000"], "atoms_Å": ["Zn 0.0000 0.0000 0.0000", "Se 1.4165 -1.4165 -1.4165"], "static_permittivity_in_r2SCAN_xx_yy_zz": [9.5, 9.5, 9.5], "supercells": {"small": {"atoms": 64, "nearest_image_Å": 11.3}, "main": {"atoms": 216, "nearest_image_Å": 17.0, "matrix": [[-3, 0, 3], [-3, 0, -3], [-3, -6, -3]], "k_point": [0.23, -0.23, -0.25]}, "large": {"atoms": 440, "nearest_image_Å": 23.7}}}, "notes_on_the_results": {"notes_with_values_in_HSE06_unless_they_name_another_method": ["Cl_Se–v_Se(+1) has more of the host's atoms off their sites than at +3, so its further carriers may be held by the rearranged host as much as by the defect.", "Cl_Se–v_Se(0) has more of the host's atoms off their sites than at +3, so its further carriers may be held by the rearranged host as much as by the defect.", "Cl_Se–v_Se(-1) has more of the host's atoms off their sites than at +3, so its further carriers may be held by the rearranged host as much as by the defect.", "No state of Cl_Se–v_Se(-2) was found, as each relaxation that ended had changed it into other defects or distorted the whole cell."]}, "run_times": ["search of many r²SCAN relaxations, four at a time, in the small cell, 14 runs (63 to 64 atoms): 515 to 2,378 s each on 16 vCPUs (AMD EPYC).", "r²SCAN relaxation, in the main cell: 73 s on 32 vCPUs (AMD EPYC).", "r²SCAN relaxation, in the main cell, 50 runs: 7 to 21 s each on one H100.", "HSE06 band edges, in the primitive cell (2 atoms): 11 s on 32 vCPUs (AMD EPYC).", "r²SCAN band edges, in the primitive cell, 2 runs (2 atoms): 5 to 31 s each on 32 vCPUs (AMD EPYC).", "HSE06 relaxation, in the main cell, 15 runs: 16 to 68 s each on one H100.", "r²SCAN relaxation, in the large cell, 5 runs: 13 to 29 s each on one H100."]}